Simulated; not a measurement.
{"formula": "WNi2Zn", "space_group": "P4/mmm", "property": "relaxed structure and formation energy", "method": {"name": "r²SCAN", "program": "dft", "known_error": "On alloys and other crystals with few anions or none in our tests, it missed measured formation enthalpies by 0.05 eV per atom and volumes by 1.5% on average. Its competing phases and elements may have used any of our builds. Put on one zero, their energies agreed within 0.13 meV per atom in nine of ten, but about one magnetic run in fifty ended in another state."}, "notes": ["A learned potential took the relaxation's first steps, and DFT finished it. No distortion of lower symmetry was looked for, except any that an order of spins or orbitals brings, so the crystal may be unstable against one.", "The values with spin–orbit coupling rest on a further run, with no atom moved. All the others leave it out.", "The hull is built from a list of measured and predicted phases of these elements, in the same method. Most of those were relaxed by a learned potential and then loosely by DFT, which in a few left the potential's cell as it was.", "In our tests the cohesive energies of 22 transition metals missed by 0.4 eV per atom on average, and a compound carries its elements' errors in proportion.", "The states at the Fermi level are averaged over about 0.1 eV.", "The formation energy is relative to bcc W, ferromagnetic fcc Ni and hcp Zn.", "Our list of phases has no other structure of this formula, so none was compared."], "values": {"formation_energy_eV_per_atom": -0.094, "energy_above_hull_meV_per_atom": 58, "cohesive_energy_eV_per_atom": 4.78, "band_gap_eV": 0.0, "states_at_fermi_level_per_eV_per_atom": 0.62, "unenhanced_sommerfeld_coefficient_mJ_per_K2_per_mol_of_atoms": 1.46, "density_g_per_cm3": 12.35, "volume_Å3_per_atom": 12.32, "magnetic_order": "none", "formation_energy_with_spin_orbit_eV_per_atom": -0.086, "band_gap_with_spin_orbit_eV": 0.0, "states_at_fermi_level_with_spin_orbit_per_eV_per_atom": 0.64, "dimensions_of_bonding": 3, "is_polar": false, "nearest_neighbours_Å": {"Ni–Zn": 2.51, "W–Ni": 2.62}, "neighbours": {"W": "8 Ni at 2.62 Å and 4 W at 2.65 Å [cuboctahedron]", "Ni": "4 Zn at 2.51 Å, 4 W at 2.62 Å and 4 Ni at 2.65 Å [cuboctahedron]", "Zn": "8 Ni at 2.51 Å and 4 Zn at 2.65 Å [cuboctahedron]"}, "shortest_distances_of_other_pairs_Å": {"W–Zn": 3.5}, "lowest_mixture_of_other_formulas": [{"formula": "NiZn", "space_group": "P4/mmm", "share_of_atoms": 0.4, "formation_energy_eV_per_atom": -0.254, "structure_is_from": "the Materials Project"}, {"formula": "WNi6Zn", "space_group": "P4/mmm", "share_of_atoms": 0.4, "formation_energy_eV_per_atom": -0.126, "structure_is_from": "OQMD"}, {"formula": "W", "share_of_atoms": 0.2}], "energy_above_that_mixture_meV_per_atom": 58}, "structure": {"cell": {"a": 2.655, "c": 6.992}, "sites": [["W", "1a", 0, 0, 0], ["Ni", "2h", 0.5, 0.5, 0.2623], ["Zn", "1b", 0, 0, 0.5]], "relaxed_in": "r²SCAN", "before_relaxation": {"source": "a calculated one from the Alexandria database", "space_group": "P4/mmm", "cell": {"a": 2.682, "c": 7.121}, "sites": [["W", "1a", 0, 0, 0], ["Ni", "2h", 0.5, 0.5, 0.2591], ["Zn", "1b", 0, 0, 0.5]]}}, "notes_on_the_results": {"notes": ["No lower state came from starting with parallel or opposed spins."]}, "run_times": {"relaxation_and_ground_state": ["The learned potential PET-OMat, first guess at the structure, which DFT may not use (4 atoms): 8 s on 4 vCPUs (Intel Xeon).", "r²SCAN single point, 19 runs: from 6 s (4 atoms, 845 k-points, light settings) to 17 s (8 atoms, 400 k-points, spin-polarised, light settings) on 4 vCPUs (AMD EPYC), summing to 3.4 min.", "r²SCAN relaxation (4 atoms, 726 k-points, 6 steps): 11 s on 4 vCPUs (AMD EPYC).", "r²SCAN relaxation (4 atoms, 4,332 k-points, 5 steps): 14 s on 16 vCPUs (AMD EPYC).", "r²SCAN single point with band energies (4 atoms, 864 k-points, bands at 381 k-points): 12 s on 4 vCPUs (AMD EPYC).", "r²SCAN single point with density of states (4 atoms, 3,456 k-points): 18 s on 4 vCPUs (AMD EPYC).", "r²SCAN+SOC single point with density of states (4 atoms, 3,456 k-points): 18 s on 16 vCPUs (AMD EPYC).", "Together these used 25 vCPU-minutes."]}}